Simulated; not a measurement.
{"formula": "Zn2SiF8", "space_group": "C2/m", "property": "phonon spectrum", "method": {"name": "harmonic phonons by finite displacements in r²SCAN", "program": "The DFT code for the forces and phonopy 4.13 for the interpolation, with our own scripts for the force constants and sums", "known_error": "In our tests of r²SCAN on insulators without moments, the highest optical frequency at Γ, without any longitudinal shift, was typically 1.3% from the measured one (91 crystals) and the entropy at 298 K 1.2% (62), with nine in ten within about 6 and 4%, but one soft polar mode was 30% too low."}, "notes": ["The force constants are from frozen waves at 9 distinct wavevectors, on a superlattice that is at least 12 Å across.", "The LO–TO splitting is from Born charges and ε∞ found by perturbation theory with r²SCAN.", "The optical frequencies at Γ are without the shift of the longitudinal modes.", "The sums over the modes are given whether or not the crystal survives to each temperature, and leave out anharmonicity and thermal expansion.", "An instability between the calculated wavevectors could be missed, as could a weak one to a uniform strain.", "The Debye temperature is that of a Debye spectrum with the same mean frequency, and can lie far from the usual one, which rests on the sound waves.", "The dispersion's lines are in the reciprocal axes of the conventional cell, and run from Γ up to the wave that doubles the primitive cell. A point with * is interpolated, which is least sure for the lowest branches, and can make a real mode imaginary. At ζ = 0 the longitudinal modes have their shift for that direction.", "Wavevectors q are in the reciprocal axes of the conventional cell.", "The remaining notes are on the crystal's structure and ground state.", "The gap of a halide in r²SCAN is typically 25 to 35% too narrow, by our tests."], "structure": {"cell": {"a": 8.72, "b": 6.461, "c": 4.208, "beta": 90.17}, "sites": [["Zn", "4i", 0.3746, 0, 0.7529], ["Si", "2a", 0, 0, 0], ["F", "4i", 0.15, 0, 0.7436], ["F", "4i", 0.3957, 0, 0.2603], ["F", "8j", 0.0919, 0.1847, 0.2121]], "relaxed_in": "r²SCAN", "starting_structure": "a calculated one from the Alexandria database"}, "values": {"has_imaginary_modes": false, "highest_frequency_cm-1": 834, "optical_frequencies_at_gamma_cm-1": [79, 86, 122, 128, 129, 193, 202, 204, 216, 245, 252, 263, 276, 328, 335, 347, 350, 378, 385, 423, 455, 461, 484, 486, 487, 504, 693, 701, 711, 718], "highest_longitudinal_frequency_at_gamma_cm-1": 834, "frequencies_at_zone_boundary_cm-1": {"q = (1, 0, 0)": [46, 55, 80, 101, 108, 121, 124, 153, 195, 207, 210, 235, 244, 245, 254, 275, 333, 342, 365, 366, 372, 382, 420, 453, 463, 482, 489, 506, 552, 662, 687, 733, 796], "q = (1/2, 1/2, 0)": [57, 69, 88, 110, 123, 124, 138, 157, 175, 191, 196, 217, 234, 258, 264, 267, 305, 346, 364, 370, 382, 391, 417, 456, 463, 481, 489, 511, 533, 675, 693, 716, 825], "q = (0, 0, 1/2)": [58, 72, 72, 118, 123, 155, 170, 184, 185, 198, 214, 214, 236, 258, 264, 280, 302, 322, 334, 370, 387, 389, 422, 456, 465, 484, 489, 494, 532, 689, 693, 707, 779], "q = (1, 0, 1/2)": [83, 89, 113, 120, 124, 174, 182, 182, 194, 198, 205, 207, 222, 258, 264, 270, 290, 328, 343, 366, 376, 394, 411, 451, 467, 495, 500, 526, 553, 679, 702, 712, 744], "q = (1/2, 1/2, 1/2)": [87, 90, 132, 133, 148, 164, 164, 169, 186, 186, 202, 222, 231, 234, 241, 280, 288, 296, 347, 368, 398, 403, 404, 446, 467, 489, 494, 536, 544, 686, 693, 726, 748]}, "dispersion_cm-1": {"(ζ, 0, 0)": {"ζ = 0": [0, 0, 0, 79, 86, 122, 128, 129, 193, 203, 216, 226, 245, 253, 263, 276, 328, 338, 347, 350, 378, 423, 438, 455, 461, 484, 487, 487, 508, 693, 701, 718, 818], "ζ = 1/2*": [28, 37, 84, 98, 100, 122, 126, 142, 198, 200, 206, 225, 231, 247, 259, 275, 331, 345, 347, 372, 373, 414, 420, 456, 462, 484, 487, 499, 519, 687, 690, 726, 808], "ζ = 1": [46, 55, 80, 101, 108, 121, 124, 153, 195, 207, 210, 235, 244, 245, 254, 275, 333, 342, 365, 366, 372, 382, 420, 453, 463, 482, 489, 506, 552, 662, 687, 733, 796]}, "(0, ζ, 0)": {"ζ = 0": [0, 0, 0, 79, 86, 122, 128, 129, 202, 203, 214, 245, 252, 256, 263, 308, 328, 335, 350, 365, 378, 385, 423, 455, 465, 484, 486, 487, 504, 693, 701, 711, 834], "ζ = 1/2*": [52, 61, 73, 115, 124, 132, 135, 157, 174, 178, 212, 229, 239, 258, 260, 283, 305, 349, 351, 370, 379, 380, 420, 455, 464, 488, 492, 506, 517, 679, 694, 748, 801], "ζ = 1": [46, 55, 80, 101, 108, 121, 124, 153, 195, 207, 210, 235, 244, 245, 254, 275, 333, 342, 365, 366, 372, 382, 420, 453, 463, 482, 489, 506, 552, 662, 687, 733, 796]}, "(0, 0, ζ)": {"ζ = 0": [0, 0, 0, 86, 122, 122, 128, 129, 193, 203, 204, 216, 245, 263, 276, 323, 328, 347, 348, 350, 378, 389, 423, 455, 461, 484, 487, 495, 517, 693, 711, 718, 780], "ζ = 1/4*": [42, 47, 80, 101, 123, 126, 152, 161, 190, 198, 205, 216, 241, 262, 269, 296, 316, 337, 340, 367, 382, 385, 437, 447, 462, 482, 487, 496, 525, 691, 703, 712, 779], "ζ = 1/2": [58, 72, 72, 118, 123, 155, 170, 184, 185, 198, 214, 214, 236, 258, 264, 280, 302, 322, 334, 370, 387, 389, 422, 456, 465, 484, 489, 494, 532, 689, 693, 707, 779]}}, "density_of_states": {"bin_width_cm-1": 50, "percent_of_modes": [1, 8, 11, 10, 12, 8, 7, 10, 6, 10, 6, 0, 0, 5, 5, 2, 1]}, "mean_frequency_cm-1": 337, "mean_frequency_by_element_cm-1": {"Zn": 178, "Si": 561, "F": 349}, "debye_temperature_of_the_mean_frequency_K": 647, "widest_gap_cm-1": 107, "branch_groups": [{"branches": 25, "range_cm-1": [0, 469], "kinetic_energy_percent": {"F": 73, "Zn": 23}}, {"branches": 4, "range_cm-1": [481, 555], "kinetic_energy_percent": {"F": 87, "Si": 11}}, {"branches": 4, "range_cm-1": [662, 834], "kinetic_energy_percent": {"F": 56, "Si": 43}}], "zero_point_energy_meV_per_atom": 62.7, "vibrational_free_energy_meV_per_atom": {"50 K": 63, "100 K": 61, "200 K": 51, "298 K": 33, "600 K": -57, "1000 K": -234}, "vibrational_entropy_J_per_K_mol_atoms": {"50 K": 1.4, "100 K": 5.2, "200 K": 13.6, "298 K": 20.7, "600 K": 35.9, "1000 K": 48.1}, "isochoric_heat_capacity_J_per_K_mol_atoms": {"50 K": 3.1, "100 K": 8.5, "200 K": 15.8, "298 K": 19.6, "600 K": 23.3, "1000 K": 24.3}, "isochoric_specific_heat_at_298_K_J_per_g_K": 0.692, "mean_on_site_force_constant_N_per_m": {"Zn": 160, "Si": 609, "F": 170}, "rms_displacement_along_one_axis_at_298_K_Å": {"Zn": 0.093, "Si": 0.079, "F": 0.106}, "rms_displacement_along_one_axis_at_0_K_Å": {"Zn": 0.044, "Si": 0.042, "F": 0.06}, "rms_displacement_by_axis_at_298_K_Å": {"Zn": {"a": 0.083, "b": 0.091, "c": 0.103}, "Si": {"a": 0.077, "b": 0.074, "c": 0.086}, "F": {"a": 0.102, "b": 0.11, "c": 0.106}}}, "ground_state": {"method": "r²SCAN", "program": "dft", "energy_above_hull_meV_per_atom": 65, "magnetic_order": "none"}, "notes_on_the_results": {"notes": ["The zone's boundary is listed only where a wave doubles the cell. The softest mode there has 55% of its kinetic energy on Zn and 37% on F, and moves the atoms mostly along c. Zn moves furthest."]}, "run_times": {"this_property": ["r²SCAN single point, 92 runs: from 10 s (11 atoms, 96 k-points) to 31 s (22 atoms, 48 k-points) on 4 vCPUs (Intel Xeon), summing to 34 min.", "r²SCAN single point, 39 runs (44 atoms, 24 k-points): 10 to 59 s each on 16 vCPUs, summing to 14 min.", "r²SCAN DFPT permittivity and Born charges with their ground state (11 atoms, 90 k-points, further k-points of its own for the field's response): 10 s on 16 vCPUs (Intel Xeon).", "phonopy, phonon spectrum and thermal properties from given force constants (11 atoms): 3 s on 4 vCPUs (AMD EPYC).", "phonopy, phonon density of states from given force constants (11 atoms): 2 s on 4 vCPUs (AMD EPYC).", "phonopy, phonon dispersion from given force constants (11 atoms): 1 s on 4 vCPUs (AMD EPYC).", "Together these used 6.0 vCPU-hours."]}}